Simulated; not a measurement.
{"formula": "Ba2NiRh2", "space_group": "Immm", "property": "Bader charges", "method": {"name": "r²SCAN, with Bader's analysis of the density", "program": "our DFT code", "known_error": "In our tests on over 100 crystals, our DFT code's and VASP's mean charges of an element differed by 0.01 e in the median, and by about 0.3 e at most, in perchlorates, where our DFT code's match a calculation with all the electrons."}, "notes": ["A Bader charge is not an oxidation state: in a salt it's usually smaller, and in an alloy it also counts how the atoms share the space.", "Our own script averages the atoms' charges, and gives any maximum of the density on a bond between two like atoms of a non-metal or metalloid to those atoms.", "Electrons between the atoms, as in an electride, count as an atom's unless the density has a maximum there."], "caution": "The crystal's structure or ground state is in some doubt; see the notes after the results.", "values": {"mean_charges_e": {"Ba": 1.08, "Ni": -0.37, "Rh": -0.9}, "mean_basin_volumes_Å3": {"Ba": 25.8, "Ni": 19.0, "Rh": 23.4}}, "structure": {"cell": {"a": 4.432, "b": 5.263, "c": 10.057}, "sites": [["Ba", "4i", 0, 0, 0.3094], ["Ni", "2b", 0, 0.5, 0.5], ["Rh", "4g", 0, 0.2467, 0]], "relaxed_in": "r²SCAN", "starting_structure": "a calculated one from the Alexandria database"}, "ground_state": {"method": "r²SCAN", "program": "our DFT code", "energy_above_hull_meV_per_atom": 76, "magnetic_order": "antiferromagnetic"}, "notes_on_the_results": {"notes": ["The remaining notes are on the crystal's structure and ground state.", "DFT often gives a metal weak moments that the real one lacks, so this one's may not be real.", "The ground state leaves out spin–orbit coupling, which is strong on Rh, and can change or remove the moments, and with them the order and any gap."]}, "run_times": {"this_property": ["Our DFT code, r²SCAN single point with Bader charges (10 atoms, 400 k-points, spin-polarised): 44 s on 16 vCPUs (Intel Xeon)."]}}